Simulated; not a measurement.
{"material": "amorphous La₅₁Zr₄₂Ge₇ oxide", "nominal_atomic_percent": {"Ge": 2.55, "La": 18.58, "O": 63.57, "Zr": 15.3}, "how_its_cells_were_made": "The learned potential PET-MAD-S 1.6 cooled 6 melts of about 99 atoms (starting temperature 3900 to 4300 K) at 87 to 280 K/ps, with its pressure corrected to DFT's, to 45% of their starting temperature, and then to 300 K in a few ps. VASP, in r²SCAN+rVV10 without spin, then relaxed each glass's atoms and volume at 0 K. Springs kept the hot anions from pairing. So fast a quench leaves more disorder than a real glass has, and the composition may really crystallise or unmix.", "cell": "Number 3 of 6. One cell's values scatter about the glass's.", "atoms_in_the_cell": {"Ge": 3, "La": 18, "O": 63, "Zr": 15}, "structure": {"method": "A learned potential's quench, last relaxed in r²SCAN+rVV10 by our DFT code.", "cubic_cell_side_angstrom": 11.407, "positions_angstrom": {"Ge": [[9.21, 10.9, 2.74], [10.66, 3.7, 11.16], [0.58, 9.39, 2.79]], "La": [[2.95, 0.66, 2.23], [4.63, 4.01, 7.97], [7.55, 7.06, 3.97], [0.06, 6.68, 9.39], [8.18, 4.25, 2.05], [11.24, 2.97, 8.01], [5.6, 6.52, 11.26], [5.66, 2.24, 0.12], [4.32, 4.28, 3.07], [11.06, 2.32, 3.6], [10.82, 7.45, 5.95], [6.67, 1.14, 7.84], [7.47, 7.15, 7.79], [6.8, 1.45, 3.98], [5.91, 9.84, 1.68], [8.97, 8.1, 0.73], [8.98, 10.08, 9.01], [0.49, 6.14, 2.11]], "O": [[3.38, 2.57, 10.0], [2.9, 5.51, 1.49], [1.93, 2.07, 4.04], [4.08, 10.06, 3.23], [5.21, 7.55, 8.81], [1.25, 7.9, 7.56], [4.42, 8.93, 11.3], [6.77, 7.57, 1.73], [10.18, 9.4, 2.51], [8.84, 3.26, 7.58], [3.36, 9.72, 8.92], [6.77, 9.68, 7.84], [10.68, 3.95, 1.52], [8.72, 5.98, 5.88], [0.92, 5.0, 4.2], [10.51, 0.44, 8.34], [2.83, 11.21, 5.9], [4.96, 0.37, 1.15], [2.22, 11.35, 10.99], [9.74, 0.22, 4.31], [8.77, 8.57, 5.6], [6.81, 4.96, 7.57], [5.93, 8.54, 5.21], [1.62, 0.44, 8.32], [0.92, 4.42, 10.83], [10.12, 10.76, 10.92], [7.88, 0.63, 9.99], [7.16, 8.95, 10.5], [1.06, 10.97, 3.19], [0.63, 7.96, 3.81], [0.05, 9.92, 6.3], [1.42, 8.87, 1.28], [8.74, 3.22, 11.18], [6.54, 2.62, 6.01], [8.43, 11.36, 6.75], [0.74, 9.56, 9.57], [10.09, 0.88, 1.93], [6.7, 4.89, 4.1], [5.72, 11.26, 5.63], [8.77, 3.14, 4.18], [3.33, 8.71, 6.49], [10.99, 1.99, 10.69], [9.28, 6.42, 2.52], [5.25, 0.14, 9.63], [7.46, 1.9, 1.66], [3.17, 5.75, 7.24], [9.63, 7.82, 8.35], [1.93, 3.0, 6.86], [3.51, 2.87, 1.28], [0.26, 5.25, 7.15], [4.25, 1.65, 7.51], [2.36, 7.32, 10.02], [4.17, 5.09, 10.1], [4.54, 1.86, 3.85], [7.58, 10.49, 3.67], [10.99, 2.0, 5.93], [10.81, 7.0, 0.14], [6.39, 3.0, 9.37], [7.57, 5.97, 10.03], [10.14, 4.55, 9.63], [8.18, 10.64, 1.24], [3.74, 3.98, 5.35], [5.94, 4.47, 1.2]], "Zr": [[1.84, 4.76, 5.95], [5.51, 9.51, 9.52], [7.92, 4.1, 5.81], [3.4, 0.8, 9.19], [2.85, 4.23, 11.32], [8.04, 4.16, 9.28], [3.25, 1.89, 5.51], [7.35, 9.93, 5.7], [4.28, 9.9, 5.16], [3.26, 7.45, 8.16], [0.34, 0.1, 10.04], [1.77, 9.94, 7.33], [8.91, 1.04, 0.21], [10.36, 0.19, 6.22], [2.36, 9.15, 10.91]]}}, "density": {"method": "The volume that VASP's r²SCAN+rVV10 gave after the learned potential's quench.", "known_error": "It was 4% from the measured density (root mean square) in 45 oxide glasses and dense films.", "g_per_cm3": 5.7}, "thermal_conductivity": {"method": "Calculated by the harmonic theory of Allen and Feldman, in r²SCAN+rVV10 without spin, by our plane-wave PAW DFT code. That relaxed the cell's atoms again at its volume, to 0.003 eV/Å, and found its force constants by perturbation theory, at 500 eV and Γ. They were interpolated to 4×4×4 wavevectors, with the long-ranged forces of the Born charges. A mode's diffusivity sums its couplings to the others by the heat flux, and we gave that sum's delta function a Gaussian's standard deviation of 0.95 meV, which is four spacings of the lower half of the modes. The modes have Bose–Einstein statistics, and the structure is frozen at every temperature. Anharmonicity, the long free paths of sound waves, any electrons' heat and a film's interfaces are left out.", "known_error": "It usually reads low, and it failed its check on films. For about 55 bulk oxide glasses at room temperature, it gave a median 0.8 of the measured value, and 0.65 to 1.1 for eight in ten. About a quarter of those were measured as diffusivities, which we multiplied by our own heat capacities. For 19 oxide and nitride films the median was 0.8 too, but that range was 0.5 to 1.6, and it predicted the changes between one laboratory's films no better than assuming none. In–Zn and In–Ga–Zn oxides read 0.45 to 0.75, and no oxide of Hf or Zr could be checked. Other temperatures are nearly unchecked, and the cold values can be much lower still, as Si₃N₄'s was at 100 K.", "at_300_k_w_per_m_k": 0.765, "along_x_y_and_z_at_300_k_w_per_m_k": [0.781, 0.741, 0.773], "by_temperature_w_per_m_k": {"100 K": 0.419, "150 K": 0.56, "200 K": 0.656, "250 K": 0.721, "300 K": 0.765, "400 K": 0.818, "500 K": 0.847, "600 K": 0.863}}, "dielectric_response": {"method": "Perturbation theory in r²SCAN+rVV10 by our DFT code, on a shifted 2×2×2 mesh, with the ions' part from the harmonic modes at Γ. One soft mode can dominate that part in a cell.", "known_error": "These weren't themselves checked against measurements. In 356 oxide cells both constants were a median 2% above those of a method in VASP, whose static constant erred by about 25% against measured oxides. That one was 1.6 to 1.8 times too high for five of nine films with much La or Zr, and only 0.4 to 0.6 of the four highest measured constants, those of Nb₂O₅, SrTa₂O₆, LaLuO₃ and a bismuth borate.", "electronic_dielectric_constant": 4.2, "static_dielectric_constant": 23.1, "mean_born_charges_e": {"Ge": 3.73, "La": 4.16, "O": -2.52, "Zr": 4.85}}, "notes_on_the_results": {"remarks": ["1 of the 6 melts showed Bragg peaks at first, and ended amorphous only when cooled again, faster."]}, "run_times": ["r²SCAN+rVV10 relaxation, perturbation theory with a field and Allen–Feldman sums in our DFT code (99 atoms): 651 s on 16 vCPUs (AMD EPYC)."]}